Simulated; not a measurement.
{"formula": "CaGe2O5", "space_group": "Pbam", "property": "point defect", "of": {"defect": "Co on Ge's site", "site": ["Ge", "4e", 0, 0, 0.2466]}, "method": {"name": "HSE06 supercell at one k-point, with the atoms held where r²SCAN left them after a search in PBEsol, and corrected for its size", "program": "VASP 6.6.1, with our DFT code for the band gap and the permittivities, and pydefect 0.10.1 for the correction", "known_error": "Twelve levels of V to Ni in five semiconductors, none an oxide or halide, lay 0.2 eV too near the valence band on average and up to 0.75."}, "notes": ["The remaining notes are on the crystal's structure and ground state.", "The measured crystal that matches it was made under high pressure, and may be only metastable at normal pressure.", "The gap in r²SCAN is typically 20 to 30% too narrow, by our tests."], "caution": "Some of these results are doubtful; see the notes after them.", "structure": {"cell": {"a": 7.314, "b": 8.294, "c": 5.722}, "sites": [["Ca", "4g", 0.1352, 0.3337, 0], ["Ge", "4e", 0, 0, 0.2466], ["Ge", "4h", 0.1086, 0.6458, 0.5], ["O", "4f", 0, 0.5, 0.2918], ["O", "4g", 0.1573, 0.0552, 0], ["O", "4h", 0.1567, 0.0719, 0.5], ["O", "8i", 0.1057, 0.7926, 0.2602]], "relaxed_in": "r²SCAN", "starting_structure": "a measured one from the Crystallography Open Database"}, "values": {"stable_charges": null, "transition_levels": null}, "ground_state": {"method": "r²SCAN", "program": "our DFT code", "energy_above_hull_meV_per_atom": 0, "magnetic_order": "none"}, "notes_on_the_results": {"notes": ["Charges from +1 to −3 were calculated, in a supercell of 128 atoms whose images lie 11.4 Å apart. There, at one mean-value k-point, away from Γ, VASP relaxed 22 defect structures with PBEsol, and then, with r²SCAN, the best at each charge that the defect held. A relaxation stops, often at its first step in the second functional, once it is predicted to gain under 4 meV more in the first or 8 meV in the second, and that gain is counted. One that runs out of steps may have up to 50 meV left. The size correction (after Kumagai and Oba) uses a static permittivity of 9.2 to 10.8 by axis. Of two sites it is on the one that is lowest at a charge of −1, by 1.18 eV in PBEsol. Its other charges were started only there, and on another site its levels may differ.", "VASP then ran HSE06 on four of the defect's structures and on the perfect cell, with the atoms held. Those are the states that were stable in r²SCAN or might become so, and the hybrid hasn't tested any other charge. The valence-band top is the perfect cell's highest level, moved by r²SCAN's step from its k-point to the true top, and the gap of 4.9 eV is HSE06's by our DFT code.", "Its levels in HSE06 aren't settled, since not every run finished soundly.", "Counting from the valence-band top, the study from r²SCAN's energies, in the same gap, has (+1/0) at 1.17 eV; (0/−1) at 2.44 eV; (−1/−2) at 4.52 eV.", "These further numbers aren't settled. By HSE06's own states, at 0, −1 and −2, (0/−1) lies 1.93 eV above the valence-band top, and (−1/−2) lies 1.02 eV below the conduction-band bottom."]}, "run_times": {"this_property": ["Our DFT code, r²SCAN single point (32 atoms, 24 k-points): 15 s on 4 vCPUs (AMD EPYC).", "Our DFT code, HSE06 single point with band energies (32 atoms, 16 k-points, bands at 1 k-point): 75 s on 16 vCPUs (AMD EPYC).", "Our DFT code, r²SCAN single point with band energies (32 atoms, 60 k-points, bands at 4 k-points): 20 s on 4 vCPUs (AMD EPYC).", "Our DFT code, r²SCAN DFPT Γ-point phonons, permittivity and Born charges with their ground state (32 atoms, 24 k-points, further k-points of its own for the field's response): 90 s on 16 vCPUs (AMD EPYC).", "pydefect, finite-size charge corrections, 25 runs: 2 to 3 s each on 4 vCPUs, summing to 56 s.", "Its runs, timed or not, include those on the perfect crystal, and the semilocal search for the defect's structures."]}}